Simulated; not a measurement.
{"material": "ZrO2 with Gd on 6.25% of the cation sites and compensating vacancies on 1.56% of the O sites, as a (111) film at 0% biaxial strain", "series": ["Fluorite oxides with 2 Gd on cation sites and 1 anion vacancy, in a cell of 32 formula units, as a (111) film at 0% strain: the host changes", "ZrO2 with 2 X on cation sites and 1 anion vacancy, in a cell of 32 formula units, as a (111) film at 0% strain: the element X changes", "ZrO2 with 2n Gd on cation sites and n anion vacancies, in a cell of 32 formula units, as a (111) film at 0% strain: the number n changes", "ZrO2 with 2 Gd on cation sites and 1 anion vacancy, in a cell of 32 formula units, as a (111) film: the strain changes"], "method": "Plane-wave PAW DFT in our DFT code, with static nuclei, in a neutral periodic cell of 32 formula units, Zr30Gd2O63. Structures were searched with the learned potential PET-MAD, which also proposed the steps, and relaxed on r²SCAN+rVV10's forces at the k-point (¼, ¼, ¼). Values in r²SCAN, PBEsol and LDA are each relaxed again in that functional, on its own lattice, and HSE06's are single points on the r²SCAN+rVV10 structures. Energies, gaps and charges are taken on four k-points that include Γ, after a search for lower electronic states, which also tries spin in the main method, and in the others if the gap is narrow. A gap is between the last filled and the first empty level there, a defect's included. The smooth cutoff is centred at 570 eV, or 510 eV in HSE06. The film is a bulk cell with no surfaces, whose plane is held at this strain from the same composition's stress-free polar phase (positive is tensile). It can stretch and shear out of that plane. The polar phase's long axis is a, its polar and spacer layers alternate along b, and its polar axis is c. Space groups are those of the pure oxides. The starting state was tested for a plateau by relaxing its atoms further, towards 0.001 eV/Å, and then its cell if they moved, and any fall of over 0.5 meV per formula unit was kept. The reversed states and any minimum on a route weren't tested so. The cations are in one fixed quasi-random arrangement. The 4f shell of Gd is held in the core. Coordinations are Hoppe's effective ones, with their weighted bond lengths. The dopants' and vacancies' sites aren't searched again in the reversed state, so it can differ in energy. Uniform reversal is a climbing elastic band on which the rows of anions along c are held in step, as is the ions' net shift along a and b. The atoms are otherwise free. A barrier is its top over the starting state. That top wasn't tested for a second unstable direction, so a lower way may lie beside it. The polarisation is half the charge that a reversal moves along c, by Berry phases. Those phases, and the images' and the reversed state's energies, are at (¼, ¼, ¼). The steepest slope is the field along c at which the band's own path would run downhill throughout. Nothing is relaxed in a field, so it only estimates the intrinsic coercive field. Real films switch by nuclei and moving walls, at lower fields. The free path holds no atoms, and its barrier depends on the cell's size. It was searched with PET-MAD, on which its way between the saddles rests. The other methods have only the saddle that is highest in the main one.", "known_errors": ["The checks against measurements give mean differences, for r²SCAN+rVV10 unless another method is named. Our marks were set beforehand. A value's is in brackets, and changes between compositions or stresses have to be within 50% of their size, with 80% going the right way.", "The polarisation by the tetragonal route, against spontaneous ones inferred from Y-doped HfO2 films: 12% off on 3 values (mark 20%). This met our marks.", "That polarisation, against √3 times the remanent one of (111) HfO2 films with Ce, Y or Zr: 2.1 times as large on 5 values (mark 20%); the changes are 46% off; 2 of 2 go the right way. This missed our marks. A remanent value counts only the part of a film that is polar and switches.", "The steepest slope of a uniform reversal's energy against its polarisation, on the route where it's least, against the coercive fields along c of (111) HfO2 films with Ce, Y or Zr: 7.7 times as large on 5 values (mark 50%). This missed our marks. Films switch by nuclei and moving walls.", "Barriers have no measured values. Other dopants weren't checked, nor the effects of vacancies or strain.", "VASP's r²SCAN+rVV10 differs by 4% on 22 barriers (of 74 meV per formula unit on average).", "In undoped crystals, on 24 barriers (of 106 meV per formula unit on average), the differences from the RPA are 5% for r²SCAN+rVV10, 7% for r²SCAN, 5% for PBEsol, 9% for LDA and 12% for HSE06.", "The free path is searched twice, the second time harder, and the lower sound one is kept. ", "Our DFT code warns that the Berry phases' mesh is coarse, but 2×2×4 k-points changed 15 polarisations by 0.3% at most.", "Another quasi-random arrangement of the dopants changed 48 uniform barriers by 11% on average, and 37 meV per formula unit at most."], "starting_state": {"r²SCAN+rVV10": {"a_b_c_A": [5.274, 5.086, 5.137], "angles_deg": [89.9, 89.9, 90.0], "volume_per_cation_site_A3": 34.45, "by_element": {"Gd": {"coordination": 6.9, "bond_A": 2.325, "bader_charge_e": 2.21}, "Zr": {"coordination": 6.6, "bond_A": 2.144, "bader_charge_e": 2.69}, "O": {"coordination": 3.4, "bond_A": 2.149, "bader_charge_e": -1.35}}, "mean_anion_shifts_from_fluorite_A": {"tetragonal_along_a": 0.33, "polar_along_c": 0.259, "antipolar_along_c": 0.25}, "mean_stress_in_the_plane_GPa": 0.5}, "gap_eV": {"r²SCAN+rVV10": 3.96, "HSE06": 5.05}}, "uniform_reversal": {"by the tetragonal structure": {"motion": "The threefold oxygens go back through their fluorite sites, and the same layers end polar.", "barrier_meV_per_formula_unit": {"r²SCAN+rVV10": 28.5, "r²SCAN": 27.7, "PBEsol": 28.3, "HSE06": 27.6}, "polarisation_uC_per_cm2": {"r²SCAN+rVV10": 47.6, "r²SCAN": 46.1, "PBEsol": 48.6, "LDA": 49.5}, "steepest_slope_as_a_field_there_and_back_MV_per_cm": {"r²SCAN+rVV10": [7.1, 4.7], "r²SCAN": [5.8, 4.7], "PBEsol": [6.8, 5.0], "LDA": [9.5, 7.5]}, "reversed_state's_energy_meV_per_formula_unit": {"r²SCAN+rVV10": 15.8, "r²SCAN": 15.1, "PBEsol": 14.3, "LDA": 15.3}, "r²SCAN+rVV10": {"tetragonal_minimum": "yes", "polarisation_normal_to_the_film_uC_per_cm2": 27.7, "anions'_mean_travel_against_the_cations_A": 0.522, "effective_charge_of_an_anion_over_that_travel_e": -1.99, "images": {"charge_switched_uC_per_cm2": [0.0, 5.8, 12.6, 21.7, 28.1, 36.2, 46.4, 56.8, 66.5, 76.1, 82.8, 89.0, 95.3], "energy_meV_per_formula_unit": [0.0, 3.4, 10.5, 15.5, 13.3, 5.8, -0.2, 8.1, 22.3, 28.4, 25.6, 19.6, 15.8], "largest_force_left_eV_per_A": 0.08}}, "top": {"r²SCAN+rVV10": {"a_b_c_A": [5.269, 5.103, 5.113], "angles_deg": [90.0, 90.2, 89.9], "volume_per_cation_site_A3": 34.37, "by_element": {"Gd": {"coordination": 7.2, "bond_A": 2.324, "bader_charge_e": 2.22}, "Zr": {"coordination": 6.3, "bond_A": 2.136, "bader_charge_e": 2.69}, "O": {"coordination": 3.2, "bond_A": 2.144, "bader_charge_e": -1.35}}, "mean_anion_shifts_from_fluorite_A": {"tetragonal_along_a": 0.294, "polar_along_c": -0.149, "antipolar_along_c": -0.122}, "mean_stress_in_the_plane_GPa": -0.6}, "gap_eV": {"r²SCAN+rVV10": 4.19, "HSE06": 5.28}}}, "with the layers changing roles": {"motion": "The spacer layers turn polar as the polar ones turn into spacers. Halfway is the Pbcn structure, or the tetragonal one where the antipolar shift vanishes.", "barrier_meV_per_formula_unit": {"r²SCAN+rVV10": 20.7, "r²SCAN": 20.8, "PBEsol": 20.9, "HSE06": 20.2}, "polarisation_uC_per_cm2": {"r²SCAN+rVV10": 47.7, "r²SCAN": 46.0, "PBEsol": 48.4, "LDA": 49.5}, "steepest_slope_as_a_field_there_and_back_MV_per_cm": {"r²SCAN+rVV10": [4.9, 5.1], "r²SCAN": [5.1, 5.1], "PBEsol": [5.0, 4.9], "LDA": [7.1, 5.7]}, "reversed_state's_energy_meV_per_formula_unit": {"r²SCAN+rVV10": 5.6, "r²SCAN": 4.8, "PBEsol": 6.5, "LDA": 8.2}, "antipolar_shift_near_halfway_A": {"r²SCAN+rVV10": 0.01, "r²SCAN": 0.01, "PBEsol": 0.01, "LDA": 0.01}, "r²SCAN+rVV10": {"polarisation_normal_to_the_film_uC_per_cm2": 27.7, "anions'_mean_travel_against_the_cations_A": 0.525, "effective_charge_of_an_anion_over_that_travel_e": -1.99, "images": {"charge_switched_uC_per_cm2": [0.0, 10.6, 23.8, 27.6, 34.2, 41.1, 47.1, 53.5, 60.2, 67.5, 73.6, 85.8, 95.4], "energy_meV_per_formula_unit": [0.0, 7.9, 16.9, 16.3, 12.5, 7.7, 5.6, 7.3, 12.9, 19.0, 20.7, 13.3, 5.6], "largest_force_left_eV_per_A": 0.07}}, "top": {"r²SCAN+rVV10": {"a_b_c_A": [5.254, 5.116, 5.112], "angles_deg": [89.8, 90.4, 90.0], "volume_per_cation_site_A3": 34.35, "by_element": {"Gd": {"coordination": 7.5, "bond_A": 2.345, "bader_charge_e": 2.22}, "Zr": {"coordination": 6.4, "bond_A": 2.137, "bader_charge_e": 2.69}, "O": {"coordination": 3.3, "bond_A": 2.146, "bader_charge_e": -1.35}}, "mean_anion_shifts_from_fluorite_A": {"tetragonal_along_a": 0.287, "polar_along_c": -0.136, "antipolar_along_c": 0.119}, "mean_stress_in_the_plane_GPa": -0.3}, "gap_eV": {"r²SCAN+rVV10": 4.31, "HSE06": 5.42}}}, "across the cation planes": {"motion": "The threefold oxygens go on through a plane of cations, by the Pbcm structure. That moves charge the opposite way to the other two routes.", "barrier_meV_per_formula_unit": {"r²SCAN+rVV10": 147.1, "r²SCAN": 158.3, "PBEsol": 149.7, "LDA": 149.6, "HSE06": 179.0}, "polarisation_uC_per_cm2": {"r²SCAN+rVV10": 67.5, "r²SCAN": 68.5, "PBEsol": 67.2, "LDA": 68.2}, "steepest_slope_as_a_field_there_and_back_MV_per_cm": {"r²SCAN+rVV10": [15.3, 14.1], "r²SCAN": [16.0, 14.8], "PBEsol": [16.0, 14.8], "LDA": [16.5, 15.4]}, "reversed_state's_energy_meV_per_formula_unit": {"r²SCAN+rVV10": 16.5, "r²SCAN": 16.1, "PBEsol": 14.6, "LDA": 15.3}, "r²SCAN+rVV10": {"polarisation_normal_to_the_film_uC_per_cm2": 39.2, "anions'_mean_travel_against_the_cations_A": 0.736, "effective_charge_of_an_anion_over_that_travel_e": -2.0, "images": {"charge_switched_uC_per_cm2": [0.0, 7.6, 17.7, 31.8, 49.3, 68.7, 86.5, 102.7, 116.6, 127.2, 135.0], "energy_meV_per_formula_unit": [0.0, 7.0, 33.6, 79.7, 126.9, 146.8, 130.4, 90.7, 48.8, 23.3, 16.5], "largest_force_left_eV_per_A": 0.07}}, "top": {"r²SCAN+rVV10": {"a_b_c_A": [5.314, 5.027, 5.061], "angles_deg": [91.4, 90.3, 90.2], "volume_per_cation_site_A3": 33.79, "by_element": {"Gd": {"coordination": 6.9, "bond_A": 2.327, "bader_charge_e": 2.2}, "Zr": {"coordination": 6.0, "bond_A": 2.126, "bader_charge_e": 2.67}, "O": {"coordination": 3.0, "bond_A": 2.12, "bader_charge_e": -1.34}}, "mean_anion_shifts_from_fluorite_A": {"tetragonal_along_a": 0.369, "polar_along_c": 0.624, "antipolar_along_c": 0.622}, "mean_stress_in_the_plane_GPa": 1.4}, "gap_eV": {"r²SCAN+rVV10": 3.54, "HSE06": 4.63}}}}, "easiest_uniform_route": {"r²SCAN+rVV10": "with the layers changing roles", "r²SCAN": "with the layers changing roles", "PBEsol": "with the layers changing roles", "HSE06": "with the layers changing roles"}, "lowest_free_path_found": {"search": "PET-MAD relaxed 14 paths, towards 3 reversed states. The one that was kept, by its r²SCAN+rVV10 top, began as the route with the layers changing roles, taken as a moving front. It has 2 high summits in PET-MAD, of which r²SCAN+rVV10 refined 1.", "barrier_meV_per_formula_unit": {"r²SCAN+rVV10": 16.4, "r²SCAN": 16.4, "PBEsol": 16.8, "LDA": 14.4, "HSE06": 15.5}, "r²SCAN+rVV10": {"barrier_eV_per_cell": 0.52, "barrier_over_the_lowest_uniform_one": 0.79, "rows_of_oxygen_at_the_top": {"under a fifth of the way": 0, "on their way": 8, "over four fifths of the way": 8}}, "top": {"r²SCAN+rVV10": {"a_b_c_A": [5.253, 5.112, 5.119], "angles_deg": [89.8, 90.3, 90.0], "volume_per_cation_site_A3": 34.36, "by_element": {"Gd": {"coordination": 7.4, "bond_A": 2.352, "bader_charge_e": 2.23}, "Zr": {"coordination": 6.4, "bond_A": 2.138, "bader_charge_e": 2.69}, "O": {"coordination": 3.3, "bond_A": 2.147, "bader_charge_e": -1.35}}, "mean_anion_shifts_from_fluorite_A": {"tetragonal_along_a": 0.293, "polar_along_c": -0.155, "antipolar_along_c": 0.142}, "mean_stress_in_the_plane_GPa": -0.1}, "gap_eV": {"r²SCAN+rVV10": 4.31, "HSE06": 5.43}}}, "changes": {"from": "ZrO2 with Gd on 6.25% of the cation sites and compensating vacancies on 1.56% of the O sites, stress-free", "the barrier to uniform reversal by the tetragonal structure, in meV per formula unit": {"r²SCAN+rVV10": 0.7, "r²SCAN": 0.5, "PBEsol": 0.4, "LDA": 0.1, "HSE06": 0.2, "methods_agree_on_the_sign": "too close to tell"}, "the barrier to uniform reversal with the layers changing roles, in meV per formula unit": {"r²SCAN+rVV10": 0.5, "r²SCAN": 0.3, "PBEsol": 0.5, "LDA": 0.7, "HSE06": -0.2, "methods_agree_on_the_sign": "too close to tell"}, "the barrier to uniform reversal across the cation planes, in meV per formula unit": {"r²SCAN+rVV10": 3.4, "r²SCAN": 2.4, "PBEsol": 3.1, "LDA": 5.6, "HSE06": 1.9, "methods_agree_on_the_sign": "too close to tell"}, "the barrier on the lowest free path found, in meV per formula unit": {"r²SCAN+rVV10": 0.6, "r²SCAN": 0.4, "PBEsol": 0.7, "LDA": 0.5, "HSE06": 0.4, "methods_agree_on_the_sign": "too close to tell"}, "the polarisation that reverses by the tetragonal structure, in μC/cm²": {"r²SCAN+rVV10": -0.1, "r²SCAN": 0.0, "PBEsol": 0.0, "LDA": -0.2, "methods_agree_on_the_sign": "too close to tell"}, "the polarisation that reverses across the cation planes, in μC/cm²": {"r²SCAN+rVV10": -0.1, "r²SCAN": -0.1, "PBEsol": -0.2, "LDA": 0.1, "methods_agree_on_the_sign": "too close to tell"}}, "r²SCAN+rVV10_structure_at_the_top_with_the_layers_changing_roles": {"cell_A": [[10.507, 0.055, -0.025], [-0.046, 10.231, -0.025], [-0.046, 0.055, 10.224]], "fractional_positions": {"Gd": "0.9986 0.0119 0.0250; 0.2432 0.5029 0.2667", "Zr": "0.0108 0.9976 0.5247; 0.0065 0.2525 0.2781; 0.9934 0.2611 0.7784; 0.0093 0.5095 0.0098; 0.0114 0.4954 0.5227; 0.9940 0.7494 0.2678; 0.9898 0.7615 0.7743; 0.2424 0.9963 0.2794; 0.2426 0.9986 0.7759; 0.2594 0.2539 0.0199; 0.2627 0.2550 0.5243; 0.2458 0.5003 0.7720; 0.2544 0.7637 0.0262; 0.2609 0.7563 0.5277; 0.5082 0.9929 0.0329; 0.5119 0.9960 0.5293; 0.4945 0.2537 0.2792; 0.4908 0.2594 0.7770; 0.5104 0.4925 0.0305; 0.5103 0.4942 0.5285; 0.4868 0.7531 0.2776; 0.4868 0.7561 0.7808; 0.7435 0.9881 0.2853; 0.7402 0.9870 0.7791; 0.7395 0.2322 0.0076; 0.7619 0.2487 0.5242; 0.7364 0.5070 0.2826; 0.7402 0.4947 0.7754; 0.7508 0.7479 0.0252; 0.7641 0.7545 0.5297", "O": "0.1626 0.1311 0.1381; 0.0894 0.1029 0.3734; 0.1764 0.1024 0.6153; 0.1018 0.1258 0.8685; 0.0881 0.3807 0.1437; 0.1403 0.3599 0.4046; 0.1081 0.3671 0.6519; 0.1458 0.3766 0.8998; 0.1386 0.6343 0.1174; 0.0798 0.6140 0.3787; 0.1710 0.6034 0.6152; 0.0866 0.6117 0.8606; 0.1092 0.8764 0.1592; 0.1487 0.8678 0.4041; 0.1070 0.8672 0.6512; 0.1399 0.8715 0.8973; 0.4190 0.1369 0.1286; 0.3395 0.1470 0.3737; 0.4237 0.1419 0.6272; 0.3441 0.1449 0.8761; 0.3693 0.3746 0.1397; 0.4008 0.3834 0.4003; 0.3591 0.3833 0.6479; 0.3938 0.3936 0.8927; 0.4027 0.6365 0.1245; 0.3423 0.6553 0.3806; 0.4199 0.6394 0.6291; 0.3294 0.6530 0.8704; 0.3567 0.8843 0.1505; 0.3980 0.8943 0.3980; 0.3593 0.8846 0.6515; 0.3910 0.8914 0.9005; 0.6691 0.0922 0.1275; 0.5923 0.1086 0.3791; 0.6737 0.1062 0.6283; 0.5973 0.1187 0.8875; 0.6267 0.3603 0.1461; 0.6477 0.3649 0.3997; 0.6080 0.3635 0.6480; 0.6376 0.3683 0.8945; 0.6508 0.6090 0.1290; 0.5851 0.6041 0.3735; 0.6707 0.6060 0.6238; 0.5860 0.6112 0.8789; 0.6025 0.8588 0.1492; 0.6442 0.8613 0.4016; 0.6085 0.8641 0.6520; 0.6366 0.8650 0.9013; 0.8965 0.1909 0.1274; 0.8437 0.1321 0.3834; 0.9271 0.1500 0.6248; 0.8455 0.1287 0.8748; 0.8934 0.3899 0.3746; 0.8570 0.3890 0.6442; 0.8852 0.3774 0.9111; 0.8918 0.6070 0.1380; 0.8311 0.6469 0.3767; 0.9210 0.6470 0.6213; 0.8401 0.6313 0.8806; 0.8500 0.8699 0.1532; 0.8990 0.8807 0.3995; 0.8586 0.8902 0.6488; 0.8806 0.8726 0.8977"}}, "run_times": ["tighter r²SCAN+rVV10 relaxations of the phases in our DFT code, 6 runs (95 atoms): 61 to 265 s each on 8 vCPUs (Intel Xeon).", "one route's r²SCAN+rVV10 relaxations and elastic bands in our DFT code, with starts and steps from PET-MAD, 3 runs (95 atoms): 1,148 to 2,012 s each on 8 vCPUs (Intel Xeon).", "a search for paths with PET-MAD, and its r²SCAN+rVV10 saddles in our DFT code, 2 runs (95 atoms): 943 to 1,649 s each on 16 vCPUs (AMD EPYC).", "r²SCAN+rVV10 single points in our DFT code, with a search for lower electronic states and Bader charges (95 atoms): 1,746 s on 8 vCPUs (Intel Xeon).", "the phases, bands and saddle relaxed again in r²SCAN, in our DFT code, with steps from PET-MAD, 2 runs (95 atoms): 89 to 1,330 s each on 8 vCPUs (AMD EPYC).", "tighter r²SCAN relaxations of the phases in our DFT code, 2 runs (95 atoms): 49 to 262 s each on 8 vCPUs (AMD EPYC).", "r²SCAN single points in our DFT code, with a search for lower electronic states (95 atoms): 562 s on 8 vCPUs (AMD EPYC).", "the phases, bands and saddle relaxed again in PBEsol, in our DFT code, with steps from PET-MAD, 2 runs (95 atoms): 152 to 933 s each on 8 vCPUs (AMD EPYC, Intel Xeon).", "tighter PBEsol relaxations of the phases in our DFT code, 2 runs (95 atoms): 44 to 188 s each on 8 vCPUs (AMD EPYC, Intel Xeon).", "PBEsol single points in our DFT code, with a search for lower electronic states (95 atoms): 339 s on 8 vCPUs (AMD EPYC).", "the phases, bands and saddle relaxed again in LDA, in our DFT code, with steps from PET-MAD, 2 runs (95 atoms): 70 to 2,593 s each on 8 vCPUs (AMD EPYC, Intel Xeon).", "tighter LDA relaxations of the phases in our DFT code, 2 runs (95 atoms): 41 to 414 s each on 8 vCPUs (Intel Xeon).", "LDA single points in our DFT code, with a search for lower electronic states (95 atoms): 259 s on 8 vCPUs (AMD EPYC).", "HSE06 single points in our DFT code, with a search for lower electronic states (95 atoms): 2,775 s on 16 vCPUs (Intel Xeon 6975P-C).", "HSE06 single points in our DFT code, with a search for lower electronic states (95 atoms): 64 s on one H100.", "r²SCAN+rVV10 single points in our DFT code, with a search for lower electronic states and Berry phases (95 atoms): 1,721 s on 8 vCPUs (AMD EPYC).", "r²SCAN single points in our DFT code, with a search for lower electronic states and Berry phases (95 atoms): 1,905 s on 8 vCPUs (AMD EPYC).", "PBEsol single points in our DFT code, with a search for lower electronic states and Berry phases (95 atoms): 1,865 s on 8 vCPUs (Intel Xeon).", "LDA single points in our DFT code, with a search for lower electronic states and Berry phases (95 atoms): 2,323 s on 8 vCPUs (Intel Xeon)."]}